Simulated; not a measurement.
{"formula": "TlAuCl4", "space_group": "C2/c", "property": "phonon spectrum", "method": {"name": "harmonic phonons by finite displacements in r²SCAN+rVV10", "program": "The DFT code for the forces and phonopy 4.13 for the interpolation, with our own scripts for the force constants and sums", "known_error": "In our tests of r²SCAN on insulators without moments, the highest optical frequency at Γ, without any longitudinal shift, was typically 1.3% from the measured one (91 crystals) and the entropy at 298 K 1.2% (62), with nine in ten within about 6 and 4%, but one soft polar mode was 30% too low."}, "notes": ["The force constants are from frozen waves at 6 distinct wavevectors, on a superlattice that is at least 11 Å across.", "The LO–TO splitting is from Born charges and ε∞ found by perturbation theory with r²SCAN.", "The optical frequencies at Γ are without the shift of the longitudinal modes.", "The sums over the modes are given whether or not the crystal survives to each temperature, and leave out anharmonicity and thermal expansion.", "An instability between the calculated wavevectors could be missed, as could a weak one to a uniform strain.", "The Debye temperature is that of a Debye spectrum with the same mean frequency, and can lie far from the usual one, which rests on the sound waves.", "The dispersion's lines are in the reciprocal axes of the conventional cell, and run from Γ up to the wave that doubles the primitive cell. A point with * is interpolated, which is least sure for the lowest branches, and can make a real mode imaginary. At ζ = 0 the longitudinal modes have their shift for that direction.", "Wavevectors q are in the reciprocal axes of the conventional cell.", "The vibrations are calculated without spin–orbit coupling, which can shift them with such heavy atoms.", "The remaining notes are on the crystal's structure and ground state.", "In our tests on compounds of Rh, Ir, Pd, Pt or Au with oxygen or a halogen, the gap in r²SCAN+rVV10 was typically 30 to 50% narrower than HSE06's, which may itself be too wide."], "values": {"has_imaginary_modes": false, "highest_frequency_cm-1": 363, "optical_frequencies_at_gamma_cm-1": [29, 30, 31, 38, 43, 44, 49, 52, 61, 78, 88, 94, 94, 105, 107, 112, 116, 141, 148, 170, 171, 173, 176, 177, 179, 311, 312, 338, 338, 342, 344, 348, 354], "highest_longitudinal_frequency_at_gamma_cm-1": 358, "frequencies_at_zone_boundary_cm-1": {"q = (0, 0, 1/2)": [16, 16, 24, 24, 35, 35, 37, 37, 46, 46, 58, 58, 83, 83, 94, 94, 109, 109, 113, 113, 148, 148, 171, 171, 174, 174, 177, 177, 312, 312, 336, 336, 346, 346, 352, 352], "q = (1/2, 1/2, 0)": [23, 23, 29, 32, 35, 38, 40, 45, 47, 48, 56, 56, 64, 68, 72, 83, 87, 112, 121, 132, 150, 158, 167, 170, 173, 176, 177, 186, 312, 313, 337, 337, 344, 344, 352, 353], "q = (1, 0, 0)": [23, 24, 29, 32, 40, 42, 43, 44, 48, 50, 58, 63, 68, 70, 76, 95, 96, 97, 116, 118, 149, 154, 170, 170, 172, 175, 183, 184, 310, 314, 333, 339, 340, 344, 351, 363], "q = (1/2, 1/2, 1/2)": [24, 24, 30, 30, 32, 39, 43, 45, 52, 52, 58, 61, 63, 63, 69, 83, 88, 115, 120, 131, 149, 155, 167, 170, 173, 177, 179, 183, 312, 313, 336, 338, 343, 343, 351, 354], "q = (1, 0, 1/2)": [26, 26, 33, 33, 38, 38, 46, 46, 50, 50, 53, 53, 70, 70, 89, 89, 96, 96, 118, 118, 152, 152, 171, 171, 172, 172, 183, 183, 312, 312, 335, 335, 344, 344, 357, 357]}, "dispersion_cm-1": {"(ζ, 0, 0)": {"ζ = 0": [0, 0, 0, 29, 30, 31, 42, 43, 49, 51, 56, 61, 78, 88, 94, 94, 105, 107, 112, 116, 141, 148, 171, 173, 173, 176, 177, 179, 311, 312, 338, 338, 342, 344, 354, 358], "ζ = 1/2*": [13, 14, 28, 32, 34, 39, 42, 43, 47, 51, 56, 59, 76, 79, 90, 95, 95, 101, 115, 116, 148, 149, 171, 171, 173, 176, 180, 181, 311, 313, 335, 338, 342, 344, 352, 361], "ζ = 1": [23, 24, 29, 32, 40, 42, 43, 44, 48, 50, 58, 63, 68, 70, 76, 95, 96, 97, 116, 118, 149, 154, 170, 170, 172, 175, 183, 184, 310, 314, 333, 339, 340, 344, 351, 363]}, "(0, ζ, 0)": {"ζ = 0": [0, 0, 0, 29, 30, 31, 38, 44, 49, 52, 57, 64, 78, 88, 94, 94, 105, 107, 112, 116, 141, 155, 170, 172, 173, 176, 177, 179, 311, 312, 338, 338, 343, 347, 348, 354], "ζ = 1/2*": [20, 26, 30, 34, 36, 38, 39, 43, 46, 48, 53, 58, 63, 68, 76, 83, 90, 104, 126, 132, 149, 157, 168, 172, 172, 176, 176, 185, 312, 313, 335, 338, 344, 345, 349, 354], "ζ = 1": [23, 24, 29, 32, 40, 42, 43, 44, 48, 50, 58, 63, 68, 70, 76, 95, 96, 97, 116, 118, 149, 154, 170, 170, 172, 175, 183, 184, 310, 314, 333, 339, 340, 344, 351, 363]}, "(0, 0, ζ)": {"ζ = 0": [0, 0, 0, 29, 30, 31, 40, 43, 49, 52, 57, 61, 78, 88, 94, 94, 105, 107, 112, 116, 148, 148, 170, 171, 174, 176, 177, 179, 311, 312, 338, 338, 342, 345, 353, 354], "ζ = 1/4*": [8, 13, 19, 24, 30, 33, 39, 43, 46, 50, 58, 59, 80, 86, 94, 94, 106, 109, 112, 115, 148, 148, 171, 171, 173, 176, 177, 178, 311, 312, 337, 337, 344, 346, 352, 353], "ζ = 1/2": [16, 16, 24, 24, 35, 35, 37, 37, 46, 46, 58, 58, 83, 83, 94, 94, 109, 109, 113, 113, 148, 148, 171, 171, 174, 174, 177, 177, 312, 312, 336, 336, 346, 346, 352, 352]}}, "density_of_states": {"bin_width_cm-1": 20, "percent_of_modes": [2, 14, 17, 7, 7, 4, 4, 6, 14, 3, 0, 0, 0, 0, 0, 6, 6, 11, 0]}, "mean_frequency_cm-1": 146, "mean_frequency_by_element_cm-1": {"Tl": 38, "Au": 115, "Cl": 181}, "debye_temperature_of_the_mean_frequency_K": 281, "widest_gap_cm-1": 124, "branch_groups": [{"branches": 20, "range_cm-1": [0, 132], "kinetic_energy_percent": {"Cl": 49, "Tl": 30, "Au": 21}}, {"branches": 2, "range_cm-1": [141, 158], "kinetic_energy_percent": {"Cl": 80, "Au": 19}}, {"branches": 6, "range_cm-1": [167, 186], "kinetic_energy_percent": {"Cl": 92}}, {"branches": 2, "range_cm-1": [310, 314], "kinetic_energy_percent": {"Cl": 100}}, {"branches": 6, "range_cm-1": [333, 363], "kinetic_energy_percent": {"Cl": 83, "Au": 17}}], "zero_point_energy_meV_per_atom": 27.2, "vibrational_free_energy_meV_per_atom": {"50 K": 25, "100 K": 17, "200 K": -11, "298 K": -51, "600 K": -214, "1000 K": -490}, "vibrational_entropy_J_per_K_mol_atoms": {"50 K": 10.0, "100 K": 20.1, "200 K": 33.8, "298 K": 42.9, "600 K": 59.8, "1000 K": 72.4}, "isochoric_heat_capacity_J_per_K_mol_atoms": {"50 K": 11.6, "100 K": 17.3, "200 K": 22.0, "298 K": 23.4, "600 K": 24.5, "1000 K": 24.8}, "isochoric_specific_heat_at_298_K_J_per_g_K": 0.259, "mean_on_site_force_constant_N_per_m": {"Tl": 21, "Au": 306, "Cl": 93}, "rms_displacement_along_one_axis_at_298_K_Å": {"Tl": 0.193, "Au": 0.147, "Cl": 0.179}, "rms_displacement_along_one_axis_at_0_K_Å": {"Tl": 0.05, "Au": 0.04, "Cl": 0.065}, "rms_displacement_by_axis_at_298_K_Å": {"Tl": {"a": 0.213, "b": 0.178, "c": 0.183}, "Au": {"a": 0.174, "b": 0.133, "c": 0.128}, "Cl": {"a": 0.192, "b": 0.17, "c": 0.174}}}, "structure": {"cell": {"a": 11.974, "b": 5.681, "c": 9.704, "beta": 100.42}, "sites": [["Tl", "4e", 0, 0.2348, 0.25], ["Au", "4c", 0.25, 0.25, 0], ["Cl", "8f", 0.0569, 0.2568, 0.9276], ["Cl", "8f", 0.2307, 0.0571, 0.6495]], "relaxed_in": "r²SCAN+rVV10", "starting_structure": "a measured one from the Crystallography Open Database"}, "ground_state": {"method": "r²SCAN+rVV10", "program": "dft", "energy_above_hull_meV_per_atom": 0, "magnetic_order": "none"}, "notes_on_the_results": {"notes": ["The zone's boundary is listed only where a wave doubles the cell. The softest mode there has 42% of its kinetic energy on Tl, 34% on Au and 25% on Cl, and moves the atoms mostly along a."]}, "run_times": {"this_property": ["r²SCAN+rVV10 single point, 91 runs: from 9 s (12 atoms, 120 k-points) to 44 s (24 atoms, 60 k-points) on 16 vCPUs (AMD EPYC), summing to 38 min.", "r²SCAN DFPT permittivity and Born charges with their ground state (12 atoms, 50 k-points, further k-points of its own for the field's response): 16 s on 16 vCPUs (AMD EPYC).", "phonopy, phonon spectrum and thermal properties from given force constants (12 atoms): 5 s on 4 vCPUs (AMD EPYC).", "phonopy, phonon density of states from given force constants (12 atoms): 3 s on 4 vCPUs (AMD EPYC).", "phonopy, phonon dispersion from given force constants (12 atoms): 2 s on 4 vCPUs (AMD EPYC).", "Together these used 10 vCPU-hours."]}}